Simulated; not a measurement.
{"formula": "Na2S2", "space_group": "P6_3/mmc", "property": "cell", "units": {"volume": "Å³ per atom", "a": "Å", "c": "Å"}, "notes": ["A calculated cell leaves out zero-point and thermal expansion, unless its method names them.", "The starting structure is a calculated one from the Materials Project, with 8 atoms in the primitive cell.", "This is β-Na₂S₂, one of its two hexagonal forms.", "A method without structure_from relaxed the crystal itself. Its time sums all of its runs on this crystal, with any search of magnetic orders. A method with structure_from starts from that ground state, whose runs its time leaves out, and so does one with relaxed_again_from, which then relaxes the crystal by its own method. Runs on elements and free atoms, which many crystals share, are mostly left out too. Machines differ, so like runs' times can differ severalfold. K-points are counted before symmetry."], "calculated": {"learned potentials": [{"method": "MACE-MPA-0 (a learned potential that was trained on PBE), at its own relaxed structure and not DFT's", "program": "UPET 0.3.1; MACE 0.3.16; ASE 3.30", "calculation": "a look by learned potentials", "values": {"volume": 22.8}, "vCPU_hours": 0.53, "longest_run": "The learned potentials MACE-MPA-0, PET-MAD, PET-OMat and PET-OMATPES, relaxation in each (32 atoms): 1.9 min on 4 vCPUs (AMD EPYC)", "time_is_shared_with": ["PET-MAD", "PET-OMATPES", "PET-OMat"]}, {"method": "PET-MAD (a learned potential that was trained on r²SCAN), at its own relaxed structure and not DFT's", "program": "UPET 0.3.1; MACE 0.3.16; ASE 3.30", "calculation": "a look by learned potentials", "values": {"volume": 21.88}, "vCPU_hours": 0.53, "longest_run": "The learned potentials MACE-MPA-0, PET-MAD, PET-OMat and PET-OMATPES, relaxation in each (32 atoms): 1.9 min on 4 vCPUs (AMD EPYC)", "time_is_shared_with": ["PET-OMATPES", "PET-OMat", "MACE-MPA-0"]}, {"method": "PET-OMat (a learned potential that was trained on PBE), at its own relaxed structure and not DFT's", "program": "UPET 0.3.1; MACE 0.3.16; ASE 3.30", "calculation": "a look by learned potentials", "values": {"volume": 22.6}, "vCPU_hours": 0.53, "longest_run": "The learned potentials MACE-MPA-0, PET-MAD, PET-OMat and PET-OMATPES, relaxation in each (32 atoms): 1.9 min on 4 vCPUs (AMD EPYC)", "time_is_shared_with": ["PET-MAD", "PET-OMATPES", "MACE-MPA-0"]}, {"method": "PET-OMATPES (a learned potential that was trained on r²SCAN), at its own relaxed structure and not DFT's", "program": "UPET 0.3.1; MACE 0.3.16; ASE 3.30", "calculation": "a look by learned potentials", "values": {"volume": 21.86}, "vCPU_hours": 0.53, "longest_run": "The learned potentials MACE-MPA-0, PET-MAD, PET-OMat and PET-OMATPES, relaxation in each (32 atoms): 1.9 min on 4 vCPUs (AMD EPYC)", "time_is_shared_with": ["PET-MAD", "PET-OMat", "MACE-MPA-0"]}], "the local density approximation": [{"method": "LDA", "program": "our DFT code", "values": {"volume": 20.36, "a": 4.367, "c": 9.859}, "vCPU_hours": 0.016, "longest_run": "Our DFT code, LDA single point (8 atoms, 81 k-points, spin-polarised): 3 s on 4 vCPUs (AMD EPYC)"}], "GGAs": [{"method": "AM05", "program": "VASP 6.6.1", "values": {"volume": 22.45, "a": 4.501, "c": 10.233}}, {"method": "BLYP", "program": "our DFT code", "values": {"volume": 23.72, "a": 4.557, "c": 10.551}, "vCPU_hours": 0.028, "longest_run": "Our DFT code, BLYP single point (8 atoms, 256 k-points): 10 s on 4 vCPUs (Intel Xeon)"}, {"method": "PBE", "program": "VASP 6.6.1", "values": {"volume": 22.72, "a": 4.514, "c": 10.301}}, {"method": "PBE", "program": "our DFT code", "values": {"volume": 22.71, "a": 4.512, "c": 10.301}, "vCPU_hours": 0.017, "longest_run": "Our DFT code, PBE single point (8 atoms, 75 k-points, spin-polarised): 3 s on 4 vCPUs (AMD EPYC)"}, {"method": "PBEsol", "program": "our DFT code", "values": {"volume": 21.66, "a": 4.459, "c": 10.064}, "vCPU_hours": 0.041, "longest_run": "Our DFT code, PBEsol relaxation (8 atoms, 75 k-points, 5 steps): 12 s on 4 vCPUs (Intel Xeon)"}, {"method": "PBEsol", "program": "VASP 6.6.1", "values": {"volume": 21.73, "a": 4.463, "c": 10.076}}, {"method": "revPBE", "program": "our DFT code", "values": {"volume": 24.03, "a": 4.59, "c": 10.538}, "vCPU_hours": 0.032, "longest_run": "Our DFT code, revPBE single point (8 atoms, 75 k-points, spin-polarised): 11 s on 4 vCPUs (Intel Xeon)"}, {"method": "RPBE", "program": "our DFT code", "values": {"volume": 24.24, "a": 4.599, "c": 10.586}, "vCPU_hours": 0.046, "longest_run": "Our DFT code, RPBE single point with band energies (8 atoms, 75 k-points, bands at 45 k-points): 14 s on 4 vCPUs (Intel Xeon)"}], "GGAs with dispersion forces": [{"method": "BEEF-vdW", "program": "VASP 6.6.1", "values": {"volume": 22.71, "a": 4.499, "c": 10.366}}, {"method": "optB86b-vdW", "program": "VASP 6.6.1", "values": {"volume": 21.88, "a": 4.46, "c": 10.161}}, {"method": "optB88-vdW", "program": "VASP 6.6.1", "values": {"volume": 21.93, "a": 4.456, "c": 10.2}}, {"method": "PBE+D3", "program": "our DFT code", "values": {"volume": 21.1, "a": 4.421, "c": 9.973}, "vCPU_hours": 0.03, "longest_run": "Our DFT code, PBE+D3 single point with band energies (8 atoms, 75 k-points, bands at 60 k-points): 14 s on 4 vCPUs (Intel Xeon)"}, {"method": "rev-vdW-DF2", "program": "VASP 6.6.1", "values": {"volume": 21.95, "a": 4.462, "c": 10.181}}, {"method": "revPBE+D3", "program": "our DFT code", "values": {"volume": 20.8, "a": 4.414, "c": 9.861}, "vCPU_hours": 0.03, "longest_run": "Our DFT code, revPBE+D3 single point (8 atoms, 324 k-points): 11 s on 4 vCPUs (Intel Xeon)"}, {"method": "rVV10", "program": "VASP 6.6.1", "values": {"volume": 21.9, "a": 4.462, "c": 10.161}}, {"method": "vdW-DF-cx", "program": "VASP 6.6.1", "values": {"volume": 22.22, "a": 4.491, "c": 10.177}}, {"method": "vdW-DF2", "program": "VASP 6.6.1", "values": {"volume": 23.0, "a": 4.509, "c": 10.451}}, {"method": "vdW-DF3-opt2", "program": "VASP 6.6.1", "values": {"volume": 21.66, "a": 4.444, "c": 10.134}}], "meta-GGAs": [{"method": "LAK", "program": "VASP 6.6.1", "values": {"volume": 21.61, "a": 4.426, "c": 10.191}}, {"method": "MS2", "program": "VASP 6.6.1", "values": {"volume": 21.75, "a": 4.439, "c": 10.199}}, {"method": "OFR2", "program": "VASP 6.6.1", "values": {"volume": 21.35, "a": 4.421, "c": 10.09}}, {"method": "revTPSS", "program": "VASP 6.6.1", "values": {"volume": 22.39, "a": 4.494, "c": 10.243}}, {"method": "r²SCAN", "program": "our DFT code", "values": {"volume": 21.96, "a": 4.457, "c": 10.214}, "vCPU_hours": 0.061, "longest_run": "Our DFT code, r²SCAN single point with band energies (8 atoms, 75 k-points, bands at 45 k-points): 15 s on 4 vCPUs (Intel Xeon)"}, {"method": "r²SCAN", "program": "VASP 6.6.1", "values": {"volume": 21.81, "a": 4.445, "c": 10.195}}, {"method": "r²SCAN", "program": "ABINIT 10.8.3", "values": {"volume": 22.1, "a": 4.469, "c": 10.222}}, {"method": "r²SCAN+D3", "program": "our DFT code", "values": {"volume": 21.27, "a": 4.415, "c": 10.077}, "vCPU_hours": 0.03, "longest_run": "Our DFT code, r²SCAN+D3 single point (8 atoms, 75 k-points, spin-polarised): 13 s on 4 vCPUs (Intel Xeon)"}, {"method": "r²SCAN+D4", "program": "our DFT code", "values": {"volume": 21.67, "a": 4.439, "c": 10.158}, "vCPU_hours": 0.048, "longest_run": "Our DFT code, r²SCAN+D4 single point (8 atoms, 75 k-points, spin-polarised): 14 s on 4 vCPUs (Intel Xeon)"}, {"method": "r²SCAN+rVV10", "program": "our DFT code", "values": {"volume": 21.53, "a": 4.433, "c": 10.121}, "vCPU_hours": 0.021, "longest_run": "Our DFT code, r²SCAN+rVV10 single point (8 atoms, 75 k-points, spin-polarised): 4 s on 4 vCPUs (AMD EPYC)"}, {"method": "r²SCAN-L", "program": "VASP 6.6.1", "values": {"volume": 21.61, "a": 4.43, "c": 10.175}}, {"method": "SCAN", "program": "VASP 6.6.1", "values": {"volume": 21.56, "a": 4.427, "c": 10.163}}], "hybrid functionals": [{"method": "B3LYP", "program": "our DFT code", "values": {"volume": 23.05, "a": 4.515, "c": 10.446}, "vCPU_hours": 0.27, "longest_run": "Our DFT code, B3LYP relaxation (8 atoms, 50 k-points, 5 steps): 37 s on 16 vCPUs (AMD EPYC)"}, {"method": "HSE06", "program": "our DFT code", "values": {"volume": 22.31, "a": 4.479, "c": 10.276}, "vCPU_hours": 0.22, "longest_run": "Our DFT code, HSE06 relaxation (8 atoms, 50 k-points, 5 steps): 29 s on 16 vCPUs (AMD EPYC)"}, {"method": "HSE06", "program": "VASP 6.6.1", "values": {"volume": 22.37, "a": 4.486, "c": 10.27}}, {"method": "HSE06+D3", "program": "our DFT code", "values": {"volume": 20.45, "a": 4.372, "c": 9.883}, "vCPU_hours": 0.21, "longest_run": "Our DFT code, HSE06+D3 relaxation (8 atoms, 50 k-points, 5 steps): 32 s on 16 vCPUs (Intel Xeon)"}, {"method": "HSEsol", "program": "our DFT code", "values": {"volume": 21.59, "a": 4.442, "c": 10.106}, "vCPU_hours": 0.24, "longest_run": "Our DFT code, HSEsol relaxation (8 atoms, 50 k-points, 4 steps): 23 s on 16 vCPUs (AMD EPYC)"}, {"method": "PBE0", "program": "our DFT code", "values": {"volume": 22.29, "a": 4.477, "c": 10.273}, "vCPU_hours": 0.23, "longest_run": "Our DFT code, PBE0 relaxation (8 atoms, 50 k-points, 5 steps): 25 s on 16 vCPUs (Intel Xeon)"}, {"method": "r²SCAN0", "program": "our DFT code", "values": {"volume": 21.9, "a": 4.45, "c": 10.22}, "vCPU_hours": 0.14, "longest_run": "Our DFT code, r²SCAN relaxation (8 atoms, 75 k-points, 5 steps): 14 s on 4 vCPUs (Intel Xeon)"}, {"method": "r²SCANh", "program": "our DFT code", "values": {"volume": 21.94, "a": 4.454, "c": 10.217}, "vCPU_hours": 0.19, "longest_run": "Our DFT code, r²SCANh relaxation (8 atoms, 50 k-points, 3 steps): 24 s on 16 vCPUs (AMD EPYC)"}]}}